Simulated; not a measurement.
{"formula": "Mg2FeIrO6", "space_group": "R3", "property": "lattice thermal conductivity", "of": {"temperature_K": 300}, "method": {"name": "the phonons' Boltzmann equation with three-phonon, four-phonon and isotope scattering but none by electrons or spins, and wave-like tunnelling between branches, on forces from r²SCAN+U", "program": "The DFT code, phono3py 4.13 and FourPhonon 1.3, with our own scripts for the force constants", "known_error": "Our test against measurement left out runs that failed such a check."}, "notes": ["The crystal is taken as perfectly ordered, and any mixing of its elements on one kind of site, as in a solid solution, would usually lower the conductivity, and greatly if their masses differ widely.", "An element's sites are numbered in the order in which the structure lists them.", "The supercells' electrons are smeared by 0.2 eV, which weakens any anomaly that comes from the Fermi surface.", "Wavevectors q are in the reciprocal axes of the conventional cell.", "The values leave out spin–orbit coupling.", "The remaining notes are on the crystal's structure and ground state.", "The magnetic orders were compared without spin–orbit coupling, which is strong on Ir, and can change which is lowest.", "r²SCAN+U can choose the wrong magnetic order, or give one to a crystal that really has none."], "caution": "Some of these results are doubtful; see the notes after them.", "structure": {"cell": {"a": 5.106, "c": 13.697}, "sites": [["Mg", "3a", 0, 0, 0], ["Mg", "3a", 0, 0, 0.4951], ["Fe", "3a", 0, 0, 0.2091], ["Ir", "3a", 0, 0, 0.6997], ["O", "9b", 0.0382, 0.3471, 0.7714], ["O", "9b", 0.0396, 0.6816, 0.2732]], "relaxed_in": "r²SCAN+U (U = 2.5 eV on Fe)", "starting_structure": "a calculated one from the Alexandria database"}, "values": {"conductivity_W_per_m_K": null}, "ground_state": {"method": "r²SCAN+U", "program": "dft", "energy_above_hull_meV_per_atom": 64, "magnetic_order": "ferrimagnetic", "kind_of_order_is_decided_in_this_method": false}, "notes_on_the_results": {"notes": ["The conductivity isn't settled, since the fitted force constants miss the cubic forces by 25.7%, where the limit is 25%. That is a failure of the fit, which in a magnet or a metal can come of the electrons changing their state as the atoms move.", "The solution itself came to 7.71 W/(m K), as a mean over directions. That and the figures below may be far off, and count as no values. The force constants were fitted to the forces in 142 randomly displaced supercells, without the long-range forces of Born charges, which need a gap.", "By direction, the solution came to 7.92 W/(m K) in the plane of a and b, and 7.30 along c.", "The forces are those of the ferrimagnetic state that was calculated, at 0 K. Its spins or orbitals then have less symmetry than the crystal, so the fit averages the force constants over their domains, and misses the harmonic forces by 3.0%. Heat that the spins carry is left out, and so is their scattering of phonons. That scattering would lower the lattice's part, above all where the spins are disordered. In r²SCAN+U the crystal has no gap, or one of under 0.1 eV. Heat that electrons carry, which is most of a good metal's, is left out, and so is their scattering of phonons. In our test, InAs, InSb and black phosphorus, whose calculated gaps are under 0.1 eV, came within 13% of their measured conductivities. Cu, TiC and θ-TaN came within 15% of the lattice's part in published calculations that have that scattering, but W was 4 times as high. Al was about 2 to 3.5 times as high as published even without it. TiN, HfN, TaC and NbC, which were checked for their high values, were 4 to 9 times as high as published lattice parts.", "The heat capacity is 3.06 MJ/(m³ K). In displacements as large as classical thermal motion's, the cubic forces are 15% of the harmonic ones. The strongest bonds set that figure, which says little of a loosely held atom. Over all the modes, most of which carry little heat, the phonons' widths are on average 1.6% of their frequencies. Four-phonon collisions make 4% of the scattering of those that carry the heat.", "Half of the heat is carried by phonons below 69 cm⁻¹, and nine tenths below 135, in a spectrum that reaches 698 and whose widest gap runs from 619 to 670. Half is carried by free paths of over 53 nm, in modes that hold 0.57% of the heat capacity. Half is carried by phonons that are faster than 3.5 km/s, and half by those that live longer than 12 ps. These medians follow whichever modes still carry the heat, so more scattering can raise them.", "By frequency, in steps of 50 cm⁻¹ from zero, the shares of the heat are 33, 41, 18, 2, 1 and 2%, with 3% above 300. By branch, counted from the lowest at each wavevector, the first 6 carry 23, 38, 31, 1, 1 and 1%, and the other 24 together 5%.", "These are the 8 modes with the largest shares of the heat on this mesh of 1,089 wavevectors, each with its number of equivalent wavevectors, its frequency, speed and lifetime, and their joint share: branch 3 at q = (1/11, 0, 0), ×6, 47 cm⁻¹, 6.7 km/s, 46 ps, 9.9%; branch 2 at q = (1/11, 0, 1/3), ×6, 39 cm⁻¹, 3.5 km/s, 62 ps, 3.7%; branch 2 at q = (0, 1/11, 1/3), ×6, 40 cm⁻¹, 3.6 km/s, 56 ps, 3.6%; branch 2 at q = (1/11, 0, 0), ×6, 26 cm⁻¹, 3.6 km/s, 56 ps, 3.6%; branch 3 at q = (0, 0, 1/3), ×2, 52 cm⁻¹, 6.2 km/s, 38 ps, 3.2%; branch 1 at q = (0, 1/11, 1/3), ×6, 36 cm⁻¹, 3.6 km/s, 41 ps, 2.6%; branch 1 at q = (1/11, 0, 0), ×6, 24 cm⁻¹, 3.6 km/s, 39 ps, 2.5%; branch 3 at q = (1/11, 0, 1/3), ×6, 69 cm⁻¹, 6.1 km/s, 12 ps, 2.2%. The modes nearest Γ also stand for the longer waves that the mesh misses, so their shares, and those of the lowest frequencies, depend on the mesh.", "It would be 4% higher without four-phonon scattering, the same with one isotope of each element, and 1% lower by relaxation times, which treat every collision as resisting the flow. Tunnelling between modes gives 4% of it, or 0.28 W/(m K), which is left out of the shares of the heat above. Our own correction for the longest sound waves, which phono3py's mesh samples poorly, gives 14% of the conductivity. In grains of 100 nm, whose walls scatter every phonon, it is 4.71 W/(m K), or 61% as much. That includes 0.29 W/(m K) of tunnelling, which was calculated again with the walls' scattering added to the modes' widths. Of the heat in those grains, tunnelling aside, half is carried below 90 cm⁻¹ and nine tenths below 197, and the lowest three branches carry 86%. With tunnelling, the conductivity within such a grain is 4.79 W/(m K) along a, 4.79 along b and 4.55 along c. Tunnelling isn't calculated again for the mean values without four-phonon scattering and with one isotope of each element, but is held at 0.28 W/(m K).", "By the fitted force constants, the lowest optical mode at Γ is 201 cm⁻¹, moving the atoms mostly along c, with 49% of its kinetic energy on Fe, 26% on Mg (22% on Mg1) and 21% on Ir; and the lowest mode of the waves that double the cell, at q = (0, 0, 3/2), is 108 cm⁻¹, moving the atoms mostly perpendicular to c, with 66% of its kinetic energy on Ir and 21% on O (12% on O1). A mode can be low because its atoms are heavy, so these shares needn't show which atom is held most loosely.", "A separate calculation of its harmonic spectrum, by frozen waves, found no imaginary mode at its own wavevectors.", "The remaining notes are on the crystal's structure and ground state.", "The magnetic order is undecided, since the states that were compared may fill their orbitals differently.", "A distortion to a lower symmetry strains the crystal by up to 0.6% and shifts atoms by up to 0.04 Å, which is averaged out in the structure that is given.", "The crystal comes out as a metal with its U, which suits insulators: a U favours moments, and an order of charges or orbitals that would open a gap can be missed."]}, "run_times": {"this_property": ["Drawing of randomly displaced supercells: 3 s on 4 vCPUs (AMD EPYC).", "r²SCAN+U single point, 146 runs (spin-polarised): from 17 s (30 atoms, 50 k-points) to 3.4 min (50 atoms, 98 k-points) on 16 vCPUs, summing to 1.9 h.", "phono3py and FourPhonon, phonon Boltzmann transport with three-phonon scattering and randomly sampled four-phonon processes, after a fit of force constants to given forces (10 atoms, 1,089 three-phonon q-points): 4.7 min on 16 vCPUs (AMD EPYC).", "Together these used 32 vCPU-hours."]}}